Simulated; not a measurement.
{"title": "A matched pair for the selective deposition of HfO₂: HfCl₄, with BuSH as the inhibitor, on Cu(111) and on nitrided HfO₂", "precursor": "HfCl₄ [hafnium tetrachloride]", "inhibitor": "BuSH [butanethiol]", "co-reactant": "H₂O [water]", "series": ["Selective deposition: HfCl₄ [hafnium tetrachloride], after BuSH [butanethiol], on two surfaces. The first is bare Cu(111), and the second is each member in turn"], "method": "Plane-wave PAW DFT, on periodic slabs. Learned potentials quenched any glass and proposed the poses and paths, and r²SCAN+rVV10 refined the lowest, so it gives the structures, bond lengths and charges. The other functionals' energies are single points on those structures, with hybrids only where the slab has a gap. A lower pose or path may exist, and only a few sorts of first reaction were searched. On a layer those were up to three sorts at what is left of the surface, and one attack on the inhibitor.", "known_errors": "Such calculations failed our test of whether they predict a measured selectivity. A kinetic rule, which we fixed beforehand, turned their energies into a call of growth on one surface, on the other, or with no selectivity. It was right for 22 of 50 published cases (44%), where always saying “no selectivity” is right for 25. Of the 25 selective cases it got 6 and had 3 backwards, and it called 9 of the other 25 selective. Where all the functionals agreed it was right for 19 of 38. On 24 further cases it got 11, as does that same guess. This tests the slabs, the energies and that rule together, and says nothing of any one energy's accuracy. The simpler comparisons of rates that are given here weren't tested themselves, and neither they nor the methods' agreement should be read as a forecast of whether or where a film grows. Each surface is one small, ideal patch, which is taken to stay as it is. A rate is that of the most reactive site that was found, however scarce, so a face with few such sites can seem as reactive as one with many. Steps, grain boundaries, dirt, later reactions, the precursor's decomposition in the gas and the growth of nuclei are left out, so a ratio of first steps' rates isn't a film's selectivity. This method's transition states missed our check against measurements: r²SCAN+rVV10 put 18 of 19, mostly of small molecules on silicon and metals, lower against the gas than experiments do, and was off by 0.38 eV on average (76% of their mean size, or 3.7 decades in a rate at 250 °C), and rev-vdW-DF2 by 0.30 eV (59%). A second check judged r²SCAN+rVV10's mean errors by pass marks that we fixed beforehand. Its measurements are mostly of small molecules, and its desorptions mostly of weakly bound ones, near 200 K. The 55 free-energy barriers to desorption from metals were 22% off, mostly too high, which passes, but is no better than guessing one value for all (rev-vdW-DF2 was 30% off, mostly too low, and misses). Without Au and Ag r²SCAN+rVV10's error is 32%, which would miss. The 31 on bare oxides and graphite were 18% off, which passes (rev-vdW-DF2 was 29% off, and misses). The 20 prefactors of desorption were 1.5 decades off, mostly too high, which only just passes, but is no better than guessing one value for all. The 16 free-energy barriers to a first reaction on metals were 26% off, mostly too low, which misses (rev-vdW-DF2 was 26% off, mostly too low, and misses). The 14 free-energy barriers to a layer's decomposition on metals were 51% off, mostly too high, which misses, and is no better than guessing one value for all (rev-vdW-DF2 was 50% off, and misses). The worst was four times too high, in a perfect layer that left its fragments no free site, and 3 more layers gave no value. The 10 chances that a precursor reacts at a collision were 4.2 decades off, too high in 8, which misses, and is no better than guessing one value for all (rev-vdW-DF2 was 4.0 decades off, too high in 8, and misses). About half of those references are our estimates from the dose that saturates a face, whereas the calculation is for its best site. The 12 chances that H₂ or CH₄ reacts at a collision with a metal were 1.6 decades off, too high in 12, which passes (rev-vdW-DF2 was 1.0 decades off, too high in 10, and passes). The 43 full layers' densities were 27% off, which misses. On metals the outcome was right for 42 of 43 molecules that react on heating, and 18 of 27 that leave whole, which misses. Another 5 of its slowest cases hadn't ended. No rate was checked for a precursor of Mo, Ru or Hf, on a native oxide, or for any precursor on a layer. The nitrided HfO₂ slab isn't in its lowest form. The values here count from the slab as it was prepared, unless they say otherwise. We didn't test whether a state has taken a lower form.", "definitions": "Energies are electronic ones, in eV, with no zero-point term. A binding energy, a top and a reaction energy count from the surface and the molecule apart, and are negative where they lie lower. A reaction's top is its highest saddle, or what stands in for one, and its products may lie higher still. Its barrier is that top above the whole molecule's bound state, as it's given. No barrier was searched between that state and the gas or a path's start, so the desorption barrier is taken as the binding's size. A reaction's values are those of the site where its path was followed, and its product may lie lower at another. A table of the fastest reaction's rates takes each method's own fastest at each temperature. But on a layer each reaction's way in from the gas was followed too, and gives the top where it's the harder step. A layer's loss counts from the intact layer, with any co-reactant apart. It's that of one of the better-held molecules, so a weaker one may go sooner, and the last ones later. A method that has no value for it is given r²SCAN+rVV10's in the fates. Those and the uptakes are a freshly dosed layer's, before any co-reactant. A star marks what is bound to the surface, and ·H a molecule or ligand that has taken up a hydrogen.", "rates": {"about": "Rates are by transition-state theory, from each named method's energies on r²SCAN+rVV10's structures, with a value for each temperature. The spread is the range of the methods' logarithms. rev-vdW-DF2 and optB88-vdW are close kin, so their agreement shows little. Gases are ideal, with their translation, rigid rotation, symmetry number and spin. Calculated vibrations are r²SCAN+rVV10's harmonic ones, of the whole molecule and of the surface's light atoms that it engages. A small imaginary one counts as real, and any under 50 cm⁻¹ is raised to that. Vibrations from the clean face are r²SCAN+rVV10's harmonic ones for the same sort of state without the inhibitor, so they leave out any entropy that crowding takes. Estimated vibrations come from a rule of ours, which turns a gas's rigid motions into soft vibrations and is fitted to calculated ones, so their prefactors are only typical ones. On 919 calculated states, most of them outside that fit, it misses the free energy's thermal part by 12% on average (about 13-fold in a rate at 280 °C), and by far more with bulky ligands, so it's shifted to match a like calculated state where there is one. Every site is taken to cover 0.2 nm², to match the calculated one, to ignore its neighbours and to trap each molecule that strikes it while it's empty. Desorption follows from that by detailed balance. “At once” marks a constant over kT/h, about 10¹³ s⁻¹, where this theory fails and no spread is given. A reaction's rate is how fast an unreacted site is converted for good, if that were its only reaction. A product can fall back until its by-product leaves, or until a further step uses it up, which is assumed to take a second. Only the time that a site spends unreacted is counted, so a rate can exceed that step's. A layer's group that leaves as a molecule counts as lost only once it's in the gas. An H atom that splits off an arriving molecule on a metal is assumed not to return. The rate includes the wait for a molecule, so it can't exceed the collisions, and methods that all reach that limit may still differ on the barrier. Tunnelling, other conformers and a weakly bound molecule's free gliding are left out, so the spread isn't the whole error. These are single steps on an ideal face, and not rates of growth.", "celsius": [150, 250, 350], "pressures_Pa": {"precursor": 10, "inhibitor": 100, "co-reactant": 100}}, "surfaces": {"Cu(111)": {"is": "bare Cu(111)", "work_function_eV": {"r²SCAN+rVV10": 4.93}}, "nitrided HfO₂": {"is": "aminated monoclinic HfO₂(001), with 3.8 bridging NH₂ and 3.8 bridging OH per nm²", "slab's_band_edges_from_the_vacuum_eV": {"r²SCAN+rVV10": {"highest_filled": -6.02, "lowest_empty": -1.75}, "HSE06-D3(BJ)": {"highest_filled": -6.7, "lowest_empty": -1.33}}}}, "precursor_on_the_clean_surfaces": {"Cu(111)": {"cell": "0.88 nm², 64 atoms before the gas, 4×4 k-points and 510 eV", "whole_molecule": {"held_by": "4 bonds between its Hf and the face's Cu and 3 bonds between its Cl and the face's Cu", "shortest_distances_Å": {"its Hf to the face's Cu": 2.51, "its Cl to the face's Cu": 2.43}, "its_most_stretched_bond": "Hf–Cl, by 8%", "bader_charge_of_the_bound_molecule_e": -0.3, "binding_energy_eV": {"r²SCAN+rVV10": -1.24, "rev-vdW-DF2": -0.72, "optB88-vdW": -0.78, "spread": "0.52 eV (42%)"}, "vibrations": "calculated", "desorption": {"log10_prefactor_per_second_at_250_C": 16.5, "log10_rate_constant_per_second": {"r²SCAN+rVV10": [3.0, 5.6, 7.4], "rev-vdW-DF2": [9.2, 10.6, 11.6], "optB88-vdW": [8.5, 10.1, 11.1], "spread": [6.2, 5.0, 4.2]}}}, "fastest_reaction_by_r²SCAN+rVV10_at_250_C": {"equation": "HfCl₄ → HfCl₃* + Cl*", "doubts": ["Some of these results are doubtful; see the notes after them."], "sort": "scission of its Hf–Cl bond", "lengths_at_its_top_Å": {"Hf–Cl, parting": 2.95}, "bader_charge_of_the_gas's_atoms_at_its_end_e": -0.21, "vibrations": "calculated", "log10_prefactor_per_second_at_250_C": 12.8, "notes_on_the_results": {"doubts": ["By r²SCAN+rVV10 at 250 °C its product mostly falls back, so its rate rests on the assumed further step, and would be higher if that is quicker, as when its parts move apart on the metal or one of them desorbs."]}}}, "nitrided HfO₂": {"cell": "1.06 nm², 128 atoms before the gas, 1×1 k-points and 540 eV", "whole_molecule": {"held_by": "1 bond between its Hf and the face's O, 1 bond between its Hf and the face's N, 2 bonds between its Cl and the face's Hf and 4 hydrogen bonds between its Cl and the face's H", "shortest_distances_Å": {"its Hf to the face's O": 2.05, "its Hf to the face's N": 2.58, "its Cl to the face's Hf": 2.89}, "its_most_stretched_bond": "Hf–Cl, by 8%", "bader_charge_of_the_bound_molecule_e": -0.13, "binding_energy_eV": {"r²SCAN+rVV10": -2.4, "rev-vdW-DF2": -1.95, "optB88-vdW": -2.16, "HSE06-D3(BJ)": -2.65, "ωB97M-V": -2.6, "spread": "0.70 eV (29%)"}, "vibrations": "calculated", "desorption": {"log10_prefactor_per_second_at_250_C": 17.4, "log10_rate_constant_per_second": {"r²SCAN+rVV10": [-9.8, -4.6, -1.1], "rev-vdW-DF2": [-4.5, -0.3, 2.5], "optB88-vdW": [-7.0, -2.3, 0.8], "HSE06-D3(BJ)": [-12.9, -7.1, -3.2], "ωB97M-V": [-12.3, -6.6]}}}, "fastest_reaction_by_r²SCAN+rVV10_at_250_C": {"equation": "O–H* + HfCl₄ → O–HfCl₃* + HCl", "sort": "exchange of its Cl with the face's O–H", "lengths_at_its_top_Å": {"O–H, parting": 1.52, "H–Cl, forming": 1.38, "Hf–O, forming": 2.19}, "reaction_energy_with_the_by_product_in_the_gas_eV": {"r²SCAN+rVV10": -1.65, "rev-vdW-DF2": -1.33, "optB88-vdW": -1.52, "HSE06-D3(BJ)": -1.92, "ωB97M-V": -1.91, "spread": "0.59 eV (36%)"}, "desorption_barrier_of_the_by_product_eV": {"r²SCAN+rVV10": 0.62, "rev-vdW-DF2": 0.5, "optB88-vdW": 0.56, "HSE06-D3(BJ)": 0.6, "ωB97M-V": 0.5, "spread": "0.12 eV (19%)"}, "vibrations": "calculated", "log10_prefactor_per_second_at_250_C": 12.7}, "other_reactions": [{"equation": "N–H* + HfCl₄ → N–HfCl₃* + HCl", "r²SCAN+rVV10": {"reaction_energy_with_the_by_product_in_the_gas_eV": -0.97}}, {"equation": "HfCl₄ → HfCl₃* + Cl*", "notes_on_the_results": {"doubts": ["At 250 °C its product mostly falls back.", "A path with a saddle 0.73 eV lower was passed over, for its poorer product or its other stages."]}}]}}, "inhibitor_on_the_clean_surfaces": {"Cu(111)": {"cell": "0.88 nm², 64 atoms before the gas, 4×4 k-points and 510 eV", "whole_molecule": {"held_by": "1 bond between its S and the face's Cu", "shortest_distances_Å": {"its S to the face's Cu": 2.34}, "bader_charge_of_the_bound_molecule_e": 0.05, "binding_energy_eV": {"r²SCAN+rVV10": -1.14, "rev-vdW-DF2": -0.9, "optB88-vdW": -1.0, "spread": "0.24 eV (21%)"}, "vibrations": "calculated", "desorption": {"log10_prefactor_per_second_at_250_C": 17.3, "log10_rate_constant_per_second": {"r²SCAN+rVV10": [4.6, 7.0, 8.7], "rev-vdW-DF2": [7.4, 9.3, 10.6], "optB88-vdW": [6.3, 8.4, 9.9], "spread": [2.3, 1.9]}}}, "fastest_reaction_by_r²SCAN+rVV10_at_250_C": {"equation": "BuSH → SBu* + H*, by S–H scission", "doubts": ["Some of these results are doubtful; see the notes after them."], "sort": "scission of its S–H bond", "lengths_at_its_top_Å": {"S–H, parting": 1.67}, "bader_charge_of_the_gas's_atoms_at_its_end_e": -0.68, "reaction_energy_eV": {"r²SCAN+rVV10": -1.89, "rev-vdW-DF2": -1.42, "optB88-vdW": -1.44, "spread": "0.47 eV (25%)"}, "vibrations": "calculated", "log10_prefactor_per_second_at_250_C": 13.1, "notes_on_the_results": {"doubts": ["Its reaction energy is that of a lower form of the product, to which no way was calculated."]}}, "other_reactions": [{"equation": "BuSH → SH* + C₄H₉*", "doubts": ["Some of these results are doubtful; see the notes after them."], "r²SCAN+rVV10": {"reaction_energy_eV": -1.34}, "notes_on_the_results": {"doubts": ["At 250 °C its product mostly falls back.", "Its reaction energy is that of a lower form of the product, to which no way was calculated."]}}]}, "nitrided HfO₂": {"cell": "1.06 nm², 128 atoms before the gas, 1×1 k-points and 540 eV", "whole_molecule": {"held_by": "1 bond between its S and the face's Hf and 1 hydrogen bond between its S and the face's H", "shortest_distances_Å": {"its S to the face's Hf": 2.99, "its S to the face's H": 2.44}, "bader_charge_of_the_bound_molecule_e": 0.04, "binding_energy_eV": {"r²SCAN+rVV10": -0.86, "rev-vdW-DF2": -0.69, "optB88-vdW": -0.87, "HSE06-D3(BJ)": -0.96, "ωB97M-V": -0.91, "spread": "0.27 eV (31%)"}, "vibrations": "calculated", "desorption": {"log10_prefactor_per_second_at_250_C": 17.7, "log10_rate_constant_per_second": {"r²SCAN+rVV10": [8.9, 10.6, 11.7], "rev-vdW-DF2": [10.8, 12.2, 13.0], "optB88-vdW": [8.7, 10.4, 11.6], "HSE06-D3(BJ)": [7.7, 9.6, 10.9], "ωB97M-V": [8.3, 10.1, 11.3], "spread": [3.1, 2.6, 2.1]}}}, "fastest_reaction_by_r²SCAN+rVV10_at_250_C": {"equation": "NH₂* + BuSH → SBu* + NH₃", "sort": "condensation of its S–H with the face's N–H group", "lengths_at_its_top_Å": {"S–H, parting": 1.6, "H–N, forming": 1.38, "Hf–S, forming": 2.83}, "reaction_energy_with_the_by_product_in_the_gas_eV": {"r²SCAN+rVV10": -0.08, "rev-vdW-DF2": -0.01, "optB88-vdW": -0.13, "HSE06-D3(BJ)": -0.25, "ωB97M-V": -0.08, "spread": "0.24 eV"}, "the_same_with_the_product_settled_to_a_lower_form_which_the_rates_do_not_use_eV": {"r²SCAN+rVV10": -0.25, "rev-vdW-DF2": -0.19, "optB88-vdW": -0.29, "HSE06-D3(BJ)": -0.42, "ωB97M-V": -0.25, "spread": "0.23 eV (92%)"}, "desorption_barrier_of_the_by_product_eV": {"r²SCAN+rVV10": 0.56, "rev-vdW-DF2": 0.47, "optB88-vdW": 0.5, "HSE06-D3(BJ)": 0.52, "ωB97M-V": 0.54, "spread": "0.09 eV (16%)"}, "vibrations": "calculated", "log10_prefactor_per_second_at_250_C": 12.5}, "other_reactions": [{"equation": "BuSH → SBu* + H*, by S–H scission", "doubts": ["Some of these results are doubtful; see the notes after them."], "r²SCAN+rVV10": {"reaction_energy_eV": -0.81}, "notes_on_the_results": {"doubts": ["At 250 °C its product mostly falls back.", "Its reaction energy is that of a lower form of the product, to which no way was calculated."]}}]}}, "inhibitor_layers": {"Cu(111)": {"form": "a layer of C₄H₉S from BuSH, held by S–Cu bonds (BuSH → C₄H₉S* + ½ H₂)", "molecules_in_the_cell": 9, "molecules_per_nm2": 6.1, "height_Å": 7.9, "bonds_to_the_face": {"S–Cu": {"for_each_molecule": 3.0, "mean_Å": 2.31}}, "share_of_the_face_hidden_from_above": 0.97, "widest_opening_from_above_Å": 0.4, "widest_opening_with_one_missing_Å": 2.2, "energy_of_adding_the_first_eV": {"r²SCAN+rVV10": -1.59, "rev-vdW-DF2": -1.2, "optB88-vdW": -1.23, "spread": "0.39 eV (25%)"}, "loss_by_heat": {"equation": "C₄H₉S* → C₄H₉* + S*", "doubts": ["Some of these results are doubtful; see the notes after them."], "reaction_energy_eV": {"r²SCAN+rVV10": 1.39, "rev-vdW-DF2": 1.29, "optB88-vdW": 1.25, "spread": "0.14 eV (10%)"}, "vibrations": "calculated and estimated", "log10_rate_of_crossing_its_top_per_molecule_per_second": {"r²SCAN+rVV10": [-5.1, -1.6, 0.7], "rev-vdW-DF2": [-3.7, -0.5, 1.7], "optB88-vdW": [-3.4, -0.3, 1.9], "spread": [1.7, 1.3, 1.2]}, "notes_on_the_results": {"doubts": ["By r²SCAN+rVV10 at 250 °C its product mostly falls back, so its rate of crossing is an upper limit on its decomposing by this path.", "In C₄H₉S* → C₄H₉* + S* nothing was followed to the gas. Its products lie where the path ended, which may be far above their lowest places. So the molecule may decompose nearly as fast as it crosses that top."]}}, "loss_by_H₂O": {"equation": "C₄H₉S* + H₂O → BuSH + OH*", "doubts": ["Some of these results are doubtful; see the notes after them."], "reaction_energy_with_the_by_product_in_the_gas_eV": {"r²SCAN+rVV10": 1.75, "rev-vdW-DF2": 1.65, "optB88-vdW": 1.76, "spread": "0.11 eV (6%)"}, "the_same_with_the_product_settled_to_a_lower_form_which_the_rates_do_not_use_eV": {"r²SCAN+rVV10": 1.51, "rev-vdW-DF2": 1.42, "optB88-vdW": 1.52, "spread": "0.10 eV (7%)"}, "vibrations": "calculated", "notes_on_the_results": {"doubts": ["A stretch of its way has no located saddle, and a higher one may lie there.", "This is of H₂O's binding. No bound state of the whole molecule was found."]}}}, "nitrided HfO₂": {"form": "a layer of C₄H₉S from BuSH, held by S–Hf bonds, in place of some of the face's NH₂ (BuSH + NH₂* → C₄H₉S* + NH₃)", "molecules_in_the_cell": 4, "molecules_per_nm2": 3.8, "height_Å": 5.0, "bonds_to_the_face": {"S–Hf": {"for_each_molecule": 2.0, "mean_Å": 2.69}}, "share_of_the_face_hidden_from_above": 0.94, "widest_opening_from_above_Å": 0.5, "widest_opening_with_one_missing_Å": 3.0, "face's_protons_left_in_the_cell": {"O–H": 4}, "energy_of_adding_the_first_eV": {"r²SCAN+rVV10": -0.26, "rev-vdW-DF2": -0.2, "optB88-vdW": -0.31, "HSE06-D3(BJ)": -0.44, "ωB97M-V": -0.27, "spread": "0.24 eV (92%)"}, "loss_by_heat": {"equation": "C₄H₉S* + H* → BuSH", "reaction_energy_with_the_by_product_in_the_gas_eV": {"r²SCAN+rVV10": 1.84, "rev-vdW-DF2": 1.53, "optB88-vdW": 1.7, "HSE06-D3(BJ)": 2.06, "ωB97M-V": 1.98, "spread": "0.53 eV (29%)"}, "vibrations": "calculated", "log10_rate_per_molecule_per_second": {"r²SCAN+rVV10": [-1.1, 2.7, 5.2], "rev-vdW-DF2": [2.5, 5.3, 6.7], "optB88-vdW": [0.6, 4.1, 6.4], "HSE06-D3(BJ)": [-3.7, 0.7, 3.5], "ωB97M-V": [-2.7, 1.4, 4.0], "spread": [6.2, 4.6, 3.2]}, "notes_on_the_results": {"doubts": ["A path with a saddle 0.20 eV lower was passed over, for its poorer product or its other stages."]}}}}, "precursor_on_a_full_layer": {"Cu(111)": {"note": "These take the layer as given, though r²SCAN+rVV10 doesn't show it to stay at 350 °C.", "cell": "1.48 nm², with 234 atoms in the slab and its layer, 2×2 k-points and a cutoff of 510 eV", "whole_molecule": {"held_by": "no bond or hydrogen bond, going by distances", "shortest_distances_Å": {"its Hf to an inhibitor's H": 2.91}, "height_of_its_Hf_above_the_undisturbed_layer's_highest_heavy_atom_Å": 3.7, "bader_charge_of_the_bound_molecule_e": -0.02, "binding_energy_eV": {"r²SCAN+rVV10": -0.3, "rev-vdW-DF2": -0.29, "optB88-vdW": -0.44, "spread": "0.15 eV (50%)"}, "vibrations": "estimated", "desorption": {"log10_rate_constant_per_second": {"r²SCAN+rVV10": ["at once", "at once", "at once"], "rev-vdW-DF2": ["at once", "at once", "at once"], "optB88-vdW": [12.5, "at once", "at once"]}}}, "fastest_reaction_by_r²SCAN+rVV10_at_250_C": {"equation": "HfCl₄ → HfCl₃* + Cl*", "doubts": ["Its way in between the inhibitors wasn't followed all the way from the gas, and may have a higher point.", "Some of these results are doubtful; see the notes after them."], "sort": "scission of its Hf–Cl bond", "lengths_at_its_top_Å": {"Hf–Cl, parting": 3.44}, "vibrations": "from the clean face and estimated", "log10_prefactor_per_second_at_250_C": 12.7, "notes_on_the_results": {"doubts": ["Its product is a neutral HfC₄H₉SCl₃ with no bond to the face or the layer, which could desorb. That wasn't calculated, so its rate isn't that of anything's staying, and leaves out any escape before that product falls back.", "The search moved inhibitors by up to 2.3 Å across the face, and the energies include that. No barrier to those moves was calculated, so the layer may block more than this shows.", "Other bonds changed too, or an inhibitor was pushed up, and the energies include that."]}}}, "nitrided HfO₂": {"note": "These take the layer as given, though r²SCAN+rVV10 doesn't show it to stay at 250 or 350 °C.", "cell": "1.06 nm², with 172 atoms in the slab and its layer, 1×1 k-points and a cutoff of 540 eV", "not_searched": ["The layer leaves no site for exchange of its Cl with the face's N–H.", "The clean face's reaction HfCl₄ → HfCl₃* + Cl* wasn't searched here."], "whole_molecule": {"held_by": "no bond or hydrogen bond, going by distances", "shortest_distances_Å": {"its Hf to an inhibitor's H": 3.31}, "height_of_its_Hf_above_the_undisturbed_layer's_highest_heavy_atom_Å": 2.7, "bader_charge_of_the_bound_molecule_e": 0.01, "binding_energy_eV": {"r²SCAN+rVV10": -0.35, "rev-vdW-DF2": -0.29, "optB88-vdW": -0.46, "HSE06-D3(BJ)": -0.44, "ωB97M-V": -0.4, "spread": "0.17 eV (49%)"}, "vibrations": "estimated", "desorption": {"log10_rate_constant_per_second": {"r²SCAN+rVV10": ["at once", "at once", "at once"], "rev-vdW-DF2": ["at once", "at once", "at once"], "optB88-vdW": [12.3, "at once", "at once"], "HSE06-D3(BJ)": [12.5, "at once", "at once"], "ωB97M-V": ["at once", "at once", "at once"]}}}}}, "precursor_on_a_layer_with_one_molecule_missing": {"Cu(111)": {"note": "These take the layer as given, though r²SCAN+rVV10 doesn't show it to stay at 350 °C.", "cell": "1.48 nm², with 220 atoms in the slab and its layer, 2×2 k-points and a cutoff of 510 eV", "not_searched": ["The products of scission of its Hf–Cl bond didn't keep their bonds as DFT relaxed them."], "whole_molecule": {"held_by": "no bond or hydrogen bond, going by distances", "shortest_distances_Å": {"its Hf to an inhibitor's H": 3.04}, "height_of_its_Hf_above_the_undisturbed_layer's_highest_heavy_atom_Å": 1.5, "bader_charge_of_the_bound_molecule_e": 0.01, "binding_energy_eV": {"r²SCAN+rVV10": -0.52, "rev-vdW-DF2": -0.45, "optB88-vdW": -0.69, "spread": "0.24 eV (46%)"}, "vibrations": "estimated", "desorption": {"log10_prefactor_per_second_at_250_C": 16.5, "log10_rate_constant_per_second": {"r²SCAN+rVV10": [11.6, 12.6, "at once"], "rev-vdW-DF2": [12.4, "at once", "at once"], "optB88-vdW": [9.6, 10.9, 11.8], "spread": [null, null]}}}}, "nitrided HfO₂": {"note": "These take the layer as given, though r²SCAN+rVV10 doesn't show it to stay at 250 or 350 °C.", "cell": "1.06 nm², with 161 atoms in the slab and its layer, 1×1 k-points and a cutoff of 540 eV", "not_searched": ["The clean face's reaction HfCl₄ → HfCl₃* + Cl* wasn't searched here."], "whole_molecule": {"held_by": "bonding of its Hf to the face's O, bonding of its Hf to an inhibitor's S, bonding of its Cl to the face's Hf and hydrogen bonding of its Cl to the face's H", "shortest_distances_Å": {"its Cl to the face's Hf": 2.79, "its Hf to an inhibitor's S": 2.68, "its Hf to the face's O": 2.19}, "height_of_its_Hf_above_the_undisturbed_layer's_highest_heavy_atom_Å": -2.3, "bader_charge_of_the_bound_molecule_e": -0.12, "binding_energy_eV": {"r²SCAN+rVV10": -2.11, "rev-vdW-DF2": -1.74, "optB88-vdW": -2.0, "HSE06-D3(BJ)": -2.43, "ωB97M-V": -2.37, "spread": "0.69 eV (33%)"}, "vibrations": "estimated", "desorption": {"log10_prefactor_per_second_at_250_C": 17.9, "log10_rate_constant_per_second": {"r²SCAN+rVV10": [-7.3, -2.5, 0.8], "rev-vdW-DF2": [-3.0, 1.0, 3.7], "optB88-vdW": [-6.1, -1.5, 1.6], "HSE06-D3(BJ)": [-11.2, -5.6, -1.9], "ωB97M-V": [-10.5, -5.1, -1.4], "spread": [8.2, 6.6, 5.6]}}}, "fastest_reaction_by_r²SCAN+rVV10_at_250_C": {"sort": "exchange of its Cl with the face's O–H", "reaction_energy_with_the_by_product_in_the_gas_eV": {"r²SCAN+rVV10": -0.16, "rev-vdW-DF2": -0.1, "optB88-vdW": -0.32, "HSE06-D3(BJ)": -0.46, "ωB97M-V": -0.32, "spread": "0.36 eV (225%)"}, "vibrations": "from the clean face and estimated", "notes_on_the_results": {"doubts": ["Its energy rises all the way to its products, with no transition state.", "In the learned potential its products didn't keep the equation's bonds while they lay together on the surface, so only their energy apart is given."]}}, "other_reactions": [{"doubts": ["Some of these results are doubtful; see the notes after them."], "r²SCAN+rVV10": {"reaction_energy_with_the_by_product_in_the_gas_eV": -0.14}, "notes_on_the_results": {"doubts": ["Its saddle wasn't followed down to the reactants and the products.", "In the learned potential its products didn't keep the equation's bonds while they lay together on the surface, so only their energy apart is given."]}}, {"r²SCAN+rVV10": {"reaction_energy_with_the_by_product_in_the_gas_eV": 0.57}, "notes_on_the_results": {"doubts": ["It rises to its products, with no saddle."]}}]}}, "comparison": {"about": "These are calculated steps on ideal slabs, and no forecast of whether or where a film grows, even where the methods agree. A rule that we built on such steps called 22 of 50 published cases of selective deposition rightly (44%), where always saying “no selectivity” gets 25. What follows comes from the same states as the rates above. The precursor's uptake is how often an empty site gains it for at least a second. Where the bound molecule stays that long, every collision is assumed to count, less any that a calculated saddle before that state turns back. Otherwise it's the collisions times the chance of its likeliest reaction that leaves its central atom there. It has a range where a product can fall back or carry that atom off, or where the whole molecule, if it ignored its neighbours, would fill most sites but leaves within a second, as the further step that uses that state up takes a second or no time. Where r²SCAN+rVV10 has a by-product leave within that second, its calculated exit is the further step, and gives no range. By our own criterion the inhibitor stays where a lone molecule takes the layer's form within 100 s at 100 Pa, and then can't return to the gas within a second. A form that loses an H to a metal, or an acidic one to a bare metallic nitride's N or a metal's adsorbed O (whose hop to the metal is assumed), stays instead unless it's over 0.2 eV uphill in free energy, with that H adsorbed or gone as H₂ at 0.1 Pa, and always where we lack the H's energy. The layer is then taken to be complete, unless heat removes one of its molecules, or takes one over the top of a scission on a metal (other than a β hydrogen's), within a second, which may only thin it, and the precursor then has no rate. Nor has it where a form that wouldn't last crosses such a top, or loses one of two fragments other than H, sooner than it returns to the gas. Otherwise, where no form stays the surface is taken to be clean, though a few molecules may still break there, and where only another form does, whose layer wasn't calculated, the precursor has no rate. A layer is full by our own cut-off on what a further molecule gains, and a missing molecule's site is as it was before the inhibitor came. Further bonds, cross-links and reactions of a molecule's leftover ligands are left out, and only a few sorts of loss were searched. A form that has given off a by-product is assumed not to return, though on a hydroxylated oxide it might, by taking a neighbouring OH's proton.", "the_inhibitor's_fate": {"Cu(111)": {"r²SCAN+rVV10": ["stays", "stays", "may decompose"], "rev-vdW-DF2": ["stays", "stays", "may decompose"], "optB88-vdW": ["stays", "stays", "thins or decomposes"]}, "nitrided HfO₂": {"r²SCAN+rVV10": ["stays", "thins or decomposes", "thins or decomposes"], "rev-vdW-DF2": ["thins or decomposes", "thins or decomposes", "thins or decomposes"], "optB88-vdW": ["thins or decomposes", "thins or decomposes", "thins or decomposes"], "HSE06-D3(BJ)": ["stays", "thins or decomposes", "thins or decomposes"], "ωB97M-V": ["stays", "thins or decomposes", "thins or decomposes"]}}, "log10_of_the_precursor's_uptake_on_Cu(111)_over_that_on_nitrided HfO₂": {"without the inhibitor": {"r²SCAN+rVV10": ["-3.0 to 0.0", "-5.5 to 0.0", "-7.2 to 0.0"], "rev-vdW-DF2": ["-8.8 to 0.0", "-10.2 to 0.0", "-11.1 to -0.1"], "optB88-vdW": ["-8.1 to 0.0", "-9.6 to 0.0", "-10.6 to 0.0"], "spread": [5.8, 4.7]}}, "at_250_C": {"the inhibitor": "By r²SCAN+rVV10, on Cu(111) the inhibitor stays, and on nitrided HfO₂ it thins or decomposes. On Cu(111) heat breaks up a better-held molecule of the layer in very roughly 10^2 s (C₄H₉S* → C₄H₉* + S*, +1.4 eV), though its fragments lie so high, where its path ended, that they would nearly always rejoin. What that leaves can differ from the calculated gap. On nitrided HfO₂ heat removes a better-held molecule of the layer in very roughly 10^-3 s (C₄H₉S* + H* → BuSH, +1.8 eV). What that leaves can differ from the calculated gap.", "without the inhibitor": "By r²SCAN+rVV10, on Cu(111) the precursor is taken up by reacting (HfCl₄ → HfCl₃* + Cl*), at about 10^-1 s⁻¹, or at about 10^4 s⁻¹ if that product, which can fall back, is used up at once. On nitrided HfO₂ the precursor binds by 2.4 eV and stays, and is assumed to be taken up at every collision, which is an upper limit, as any barrier on its way in is left out. Its calculated uptake is left undecided between the two by all 3 methods."}}, "run_times": {"about": "Measured hours of all the calculations that this pair draws on, most of which other records share. A card is a GPU.", "programs": ["dft", "dft", "PET-MAD-S 1.6.0", "dft-python", "simple-dftd3 1.7"], "r²SCAN+rVV10": {"core_hours": 1306.48}, "rev-vdW-DF2": {"core_hours": 209.59}, "optB88-vdW": {"core_hours": 211.06}, "HSE06-D3(BJ)": {"core_hours": 302.07}, "ωB97M-V": {"core_hours": 729.55}, "searches, and other runs": {"core_hours": 1091.49, "card_hours": 0.32}}}